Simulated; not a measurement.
{"formula": "Sc2IrPtGa4", "space_group": "Amm2", "property": "Bader charges", "method": {"name": "r²SCAN, with Bader's analysis of the density", "program": "our DFT code", "known_error": "In our tests on over 100 crystals, our DFT code's and VASP's mean charges of an element differed by 0.01 e in the median, and by about 0.3 e at most, in perchlorates, where our DFT code's match a calculation with all the electrons."}, "notes": ["A Bader charge is not an oxidation state: in a salt it's usually smaller, and in an alloy it also counts how the atoms share the space.", "Our own script averages the atoms' charges, and gives any maximum of the density on a bond between two like atoms of a non-metal or metalloid to those atoms.", "Electrons between the atoms, as in an electride, count as an atom's unless the density has a maximum there.", "The values leave out spin–orbit coupling."], "values": {"mean_charges_e": {"Sc": 1.63, "Ir": -1.76, "Pt": -1.72, "Ga": 0.06}, "mean_basin_volumes_Å3": {"Sc": 11.3, "Ir": 24.3, "Pt": 24.1, "Ga": 15.8}}, "structure": {"cell": {"a": 6.586, "b": 4.2, "c": 9.714}, "sites": [["Sc", "2a", 0, 0, 0], ["Sc", "2b", 0.5, 0, 0.167], ["Ir", "2a", 0, 0, 0.2878], ["Pt", "2b", 0.5, 0, 0.879], ["Ga", "4c", 0.1989, 0, 0.7133], ["Ga", "4c", 0.2985, 0, 0.4522]], "relaxed_in": "r²SCAN", "starting_structure": "a calculated one from the Open Quantum Materials Database"}, "ground_state": {"method": "r²SCAN", "program": "our DFT code", "energy_above_hull_meV_per_atom": 12, "magnetic_order": "none"}, "run_times": {"this_property": ["Our DFT code, r²SCAN single point with Bader charges (8 atoms, 750 k-points): 56 s on 4 vCPUs (AMD EPYC)."]}}